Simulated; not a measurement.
{"formula": "LaSc2Mg9", "space_group": "R-3m", "property": "electric field gradients and quadrupole couplings", "method": {"name": "r²SCAN", "program": "dft", "known_error": "In our tests on 74 crystals, none a known magnet or with a U, 83 quadrupole couplings lay typically 10% from the measured ones, but small ones can be far off, and in four salts with nearly degenerate d orbitals Fe's Mössbauer splittings were mostly 1.6 to 3 times too large."}, "notes": ["The gradients are for atoms at rest. Vzz is the tensor's principal value of largest size. A coupling is the size of eQVzz/h, for the isotope's tabulated quadrupole moment Q (Stone, IAEA, INDC(NDS)-0833, 2021). A site's number counts its element's sites in the structure's order.", "The gradients are those of the magnetic state, whose order, uneven filling of the orbitals or slight distortion can give a site a gradient or an asymmetry that the structure's symmetry forbids. Where it makes a site's atoms differ, the largest is given. An NQR line leaves out the hyperfine field of that order, which would split it."], "caution": "Some of these results are doubtful; see the notes after them.", "values": {"sites": {"La": {"Vzz_1e21_V_per_m2": -4.11, "asymmetry": 0.0, "isotope": "139La", "quadrupole_coupling_size_MHz": 20.5, "highest_NQR_line_MHz": 4.38}, "Sc": {"Vzz_1e21_V_per_m2": 0.49, "asymmetry": 0.0, "Vzz_axis": "along c", "isotope": "45Sc", "quadrupole_coupling_size_MHz": 2.63, "highest_NQR_line_MHz": 0.564}, "Mg1": {"Vzz_1e21_V_per_m2": -0.03}, "Mg2": {"Vzz_1e21_V_per_m2": -0.54, "asymmetry": 0.0, "isotope": "25Mg", "quadrupole_coupling_size_MHz": 2.58, "highest_NQR_line_MHz": 0.774}, "Mg3": {"Vzz_1e21_V_per_m2": -0.14, "asymmetry": 0.67, "isotope": "25Mg", "quadrupole_coupling_size_MHz": 0.668, "highest_NQR_line_MHz": 0.187}}}, "structure": {"cell": {"a": 5.956, "c": 29.003}, "sites": [["La", "3a", 0, 0, 0], ["Sc", "6c", 0, 0, 0.1461], ["Mg", "3b", 0, 0, 0.5], ["Mg", "6c", 0, 0, 0.3342], ["Mg", "18h", 0.1635, 0.8365, 0.2465]], "relaxed_in": "r²SCAN", "starting_structure": "a calculated one from the Alexandria database"}, "ground_state": {"method": "r²SCAN", "program": "dft", "energy_above_hull_meV_per_atom": 50, "magnetic_order": "antiferromagnetic", "kind_of_order_is_decided_in_this_method": false}, "notes_on_the_results": {"notes": ["At Sc, a coarser mesh of k-points changes the gradient by 8%.", "At La, Mg1, Mg2 and Mg3, a coarser mesh of k-points may change the gradient by up to a quarter, or by 0.04 × 10²¹ V/m² where it is small.", "At Mg1 the asymmetry comes out as 0.00, and 25Mg's coupling and highest NQR line as 0.133 and 0.04 MHz. Only Vzz is given as a value, and it shows only that the gradient is near zero, since in a metal so small a one may be mostly the k-mesh's noise.", "The remaining notes are on the crystal's structure and ground state.", "The magnetic order is undecided, since the lowest states are too close to rank with confidence. DFT often gives a metal weak moments that the real one lacks, so this one's may not be real."]}, "run_times": {"this_property": ["r²SCAN single point with electric field gradients, 2 runs (24 atoms, spin-polarised): 75 s (169 k-points) and 1.9 min (432 k-points) on 16 vCPUs (AMD EPYC)."]}}